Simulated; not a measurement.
{"formula": "LaPtIn", "space_group": "Pnma", "property": "Bader charges", "method": {"name": "r²SCAN, with Bader's analysis of the density", "program": "our DFT code", "known_error": "In our tests on over 100 crystals, our DFT code's and VASP's mean charges of an element differed by 0.01 e in the median, and by about 0.3 e at most, in perchlorates, where our DFT code's match a calculation with all the electrons."}, "notes": ["A Bader charge is not an oxidation state: in a salt it's usually smaller, and in an alloy it also counts how the atoms share the space.", "Our own script averages the atoms' charges, and gives any maximum of the density on a bond between two like atoms of a non-metal or metalloid to those atoms.", "Electrons between the atoms, as in an electride, count as an atom's unless the density has a maximum there.", "The values leave out spin–orbit coupling."], "values": {"mean_charges_e": {"La": 1.5, "Pt": -1.64, "In": 0.14}, "mean_basin_volumes_Å3": {"La": 22.1, "Pt": 28.2, "In": 21.5}}, "structure": {"cell": {"a": 7.359, "b": 4.63, "c": 8.433}, "sites": [["La", "4c", 0.0377, 0.25, 0.1808], ["Pt", "4c", 0.2582, 0.25, 0.8839], ["In", "4c", 0.1427, 0.25, 0.5643]], "relaxed_in": "r²SCAN", "starting_structure": "a calculated one from the Alexandria database"}, "ground_state": {"method": "r²SCAN", "program": "our DFT code", "energy_above_hull_meV_per_atom": 17, "magnetic_order": "none"}, "notes_on_the_results": {"notes": ["The remaining notes are on the crystal's structure and ground state.", "The crystal lies 17 meV per atom above another structure of this formula, one from the Materials Project in space group P-62m."]}, "run_times": {"this_property": ["Our DFT code, r²SCAN single point with Bader charges (12 atoms, 320 k-points): 24 s on 16 vCPUs (Intel Xeon)."]}}